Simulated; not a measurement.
{"series": "A molecule breaks one of a surface atom's bonds (the etchant: H₂O; the proton's relay: H₂O; the surface: Si₀.₅Ge₀.₅(100)-(2×1), with one H on each dimer atom; the site: 5; the atom's end groups: (OH); the atom's bonds to the solid: 3; the kind of bond: one to the solid)", "what_changes": "the bond", "about": "These values are gathered from the members' own records, and the series may have further members that aren't given here. A pair of members is compared in the methods that have both. The methods disagree on it if two put it in opposite orders, each by more than any stated margin, and it's otherwise too close to tell if one is within that margin. Signs are counted likewise. A percentage is null where the mean size is within the margin. Agreement between methods doesn't show that they're right.", "quantities": [{"quantity": "the barrier from the lowest earlier minimum on the surface to the saddle, in eV", "methods_and_checks": ["Plane-wave PAW DFT on slabs in VASP 6.6.1, with no zero-point terms. A learned potential proposed the structures, r²SCAN+rVV10 converged them, and any other method is a single point on those. Where 17 saddles from the same search were set against experiments, mostly for small molecules on silicon and metals, r²SCAN+rVV10's energy from the gas was off by 0.38 eV on average (70% of their mean size), and too low in 16. Against seven measured activation energies of eliminations from silanes, halodisilanes and germanes in the gas, r²SCAN+rVV10 with zero-point terms was off by 0.18 eV on average (8%), and missed our mark on the changes between like reactions (0.28 eV off, or about 100% of their mean size). On those molecules ωB97M-V (7%) and CCSD(T) (5%) met our marks. The highest step of one atom's removal didn't predict the measured activation energies of eight whole etches of Si and SiO₂, and missed our mark. Three of those, all by halogens or their atoms, had a stage for which no path to a stable product was found, and the other five were off by 0.8 eV on average (about 80%). These checks, and any counts of repeated searches, are from calculations in our DFT code, another code. The quickest 26 of 28 steps that were searched afresh in both codes had the same sort of outcome, though in one a search found only a part of the path. Their r²SCAN+rVV10 barriers and other energies differed by a mean 0.018 eV (under 2%), and by at most 0.05 eV but for two reaction energies (0.13 and 0.28 eV), whose searches probably found different products. The other 2 weren't compared. RPBE has no dispersion term, so can put a state that dispersion binds, as it does a large adsorbed molecule, far too high. The methods' agreement is therefore also counted without it. A value “on a cluster” is a hybrid's on the slab, corrected to the named method on a cluster that is cut from it, and so isn't independent of that hybrid's."], "members": [{"member": "to *Ge (a back bond)", "note": "Its own record lists a doubt.", "r²SCAN+rVV10": 2.04, "HSE06-D3(BJ)": 2.21, "rev-vdW-DF2": 1.93, "RPBE": 2.09, "ωB97M-V on a cluster": 2.31}, {"member": "to *Si (a back bond)", "note": "Its own record lists a doubt.", "r²SCAN+rVV10": 2.03, "HSE06-D3(BJ)": 2.18, "rev-vdW-DF2": 1.9, "RPBE": 2.06, "ωB97M-V on a cluster": 2.33}, {"member": "to *SiH (a dimer bond)", "note": "Only a part of the step has a saddle."}], "agreement": {"margin": 0.03, "all methods but RPBE and ωB97M-V on a cluster": {"on_each_member's_sign": {"agree": 2, "disagree": 0}, "on_each_pair's_order": {"agree": 0, "disagree": 0, "too_close_to_tell": 1}}, "all methods": {"on_each_member's_sign": {"agree": 2, "disagree": 0}, "on_each_pair's_order": {"agree": 0, "disagree": 0, "too_close_to_tell": 1}}, "HSE06-D3(BJ) against r²SCAN+rVV10": {"on_each_member's_sign": {"agree": 2, "disagree": 0}, "on_each_pair's_order": {"agree": 0, "disagree": 0, "too_close_to_tell": 1}, "mean_difference": 0.16, "mean_absolute_difference_as_percent_of_the_mean_size": 7.9, "mean_absolute_difference_in_changes_between_members_as_percent_of_their_mean_size": null}, "rev-vdW-DF2 against r²SCAN+rVV10": {"on_each_member's_sign": {"agree": 2, "disagree": 0}, "on_each_pair's_order": {"agree": 0, "disagree": 0, "too_close_to_tell": 1}, "mean_difference": -0.12, "mean_absolute_difference_as_percent_of_the_mean_size": 5.9, "mean_absolute_difference_in_changes_between_members_as_percent_of_their_mean_size": null}, "RPBE against r²SCAN+rVV10": {"on_each_member's_sign": {"agree": 2, "disagree": 0}, "on_each_pair's_order": {"agree": 0, "disagree": 0, "too_close_to_tell": 1}, "mean_difference": 0.04, "mean_absolute_difference_as_percent_of_the_mean_size": 2.0, "mean_absolute_difference_in_changes_between_members_as_percent_of_their_mean_size": null}, "ωB97M-V on a cluster against r²SCAN+rVV10": {"on_each_member's_sign": {"agree": 2, "disagree": 0}, "on_each_pair's_order": {"agree": 0, "disagree": 0, "too_close_to_tell": 1}, "mean_difference": 0.285, "mean_absolute_difference_as_percent_of_the_mean_size": 14.0, "mean_absolute_difference_in_changes_between_members_as_percent_of_their_mean_size": null}}}, {"quantity": "the largest rise on the whole way from the reactants to the products, any desorption included, in eV", "methods_and_checks": ["Plane-wave PAW DFT on slabs in VASP 6.6.1, with no zero-point terms. A learned potential proposed the structures, r²SCAN+rVV10 converged them, and any other method is a single point on those. Where 17 saddles from the same search were set against experiments, mostly for small molecules on silicon and metals, r²SCAN+rVV10's energy from the gas was off by 0.38 eV on average (70% of their mean size), and too low in 16. Against seven measured activation energies of eliminations from silanes, halodisilanes and germanes in the gas, r²SCAN+rVV10 with zero-point terms was off by 0.18 eV on average (8%), and missed our mark on the changes between like reactions (0.28 eV off, or about 100% of their mean size). On those molecules ωB97M-V (7%) and CCSD(T) (5%) met our marks. The highest step of one atom's removal didn't predict the measured activation energies of eight whole etches of Si and SiO₂, and missed our mark. Three of those, all by halogens or their atoms, had a stage for which no path to a stable product was found, and the other five were off by 0.8 eV on average (about 80%). These checks, and any counts of repeated searches, are from calculations in our DFT code, another code. The quickest 26 of 28 steps that were searched afresh in both codes had the same sort of outcome, though in one a search found only a part of the path. Their r²SCAN+rVV10 barriers and other energies differed by a mean 0.018 eV (under 2%), and by at most 0.05 eV but for two reaction energies (0.13 and 0.28 eV), whose searches probably found different products. The other 2 weren't compared. RPBE has no dispersion term, so can put a state that dispersion binds, as it does a large adsorbed molecule, far too high. The methods' agreement is therefore also counted without it. A value “on a cluster” is a hybrid's on the slab, corrected to the named method on a cluster that is cut from it, and so isn't independent of that hybrid's."], "members": [{"member": "to *Ge (a back bond)", "note": "Its own record lists a doubt.", "r²SCAN+rVV10": 2.04, "HSE06-D3(BJ)": 2.21, "rev-vdW-DF2": 1.93, "RPBE": 2.09, "ωB97M-V on a cluster": 2.31}, {"member": "to *Si (a back bond)", "note": "Its own record lists a doubt.", "r²SCAN+rVV10": 2.03, "HSE06-D3(BJ)": 2.18, "rev-vdW-DF2": 1.9, "RPBE": 2.06, "ωB97M-V on a cluster": 2.33}, {"member": "to *SiH (a dimer bond)", "note": "Only a part of the step has a saddle."}], "agreement": {"margin": 0.03, "all methods but RPBE and ωB97M-V on a cluster": {"on_each_member's_sign": {"agree": 2, "disagree": 0}, "on_each_pair's_order": {"agree": 0, "disagree": 0, "too_close_to_tell": 1}}, "all methods": {"on_each_member's_sign": {"agree": 2, "disagree": 0}, "on_each_pair's_order": {"agree": 0, "disagree": 0, "too_close_to_tell": 1}}, "HSE06-D3(BJ) against r²SCAN+rVV10": {"on_each_member's_sign": {"agree": 2, "disagree": 0}, "on_each_pair's_order": {"agree": 0, "disagree": 0, "too_close_to_tell": 1}, "mean_difference": 0.16, "mean_absolute_difference_as_percent_of_the_mean_size": 7.9, "mean_absolute_difference_in_changes_between_members_as_percent_of_their_mean_size": null}, "rev-vdW-DF2 against r²SCAN+rVV10": {"on_each_member's_sign": {"agree": 2, "disagree": 0}, "on_each_pair's_order": {"agree": 0, "disagree": 0, "too_close_to_tell": 1}, "mean_difference": -0.12, "mean_absolute_difference_as_percent_of_the_mean_size": 5.9, "mean_absolute_difference_in_changes_between_members_as_percent_of_their_mean_size": null}, "RPBE against r²SCAN+rVV10": {"on_each_member's_sign": {"agree": 2, "disagree": 0}, "on_each_pair's_order": {"agree": 0, "disagree": 0, "too_close_to_tell": 1}, "mean_difference": 0.04, "mean_absolute_difference_as_percent_of_the_mean_size": 2.0, "mean_absolute_difference_in_changes_between_members_as_percent_of_their_mean_size": null}, "ωB97M-V on a cluster against r²SCAN+rVV10": {"on_each_member's_sign": {"agree": 2, "disagree": 0}, "on_each_pair's_order": {"agree": 0, "disagree": 0, "too_close_to_tell": 1}, "mean_difference": 0.285, "mean_absolute_difference_as_percent_of_the_mean_size": 14.0, "mean_absolute_difference_in_changes_between_members_as_percent_of_their_mean_size": null}}}, {"quantity": "the saddle's energy from the gas, in eV", "methods_and_checks": ["Plane-wave PAW DFT on slabs in VASP 6.6.1, with no zero-point terms. A learned potential proposed the structures, r²SCAN+rVV10 converged them, and any other method is a single point on those. Where 17 saddles from the same search were set against experiments, mostly for small molecules on silicon and metals, r²SCAN+rVV10's energy from the gas was off by 0.38 eV on average (70% of their mean size), and too low in 16. Against seven measured activation energies of eliminations from silanes, halodisilanes and germanes in the gas, r²SCAN+rVV10 with zero-point terms was off by 0.18 eV on average (8%), and missed our mark on the changes between like reactions (0.28 eV off, or about 100% of their mean size). On those molecules ωB97M-V (7%) and CCSD(T) (5%) met our marks. The highest step of one atom's removal didn't predict the measured activation energies of eight whole etches of Si and SiO₂, and missed our mark. Three of those, all by halogens or their atoms, had a stage for which no path to a stable product was found, and the other five were off by 0.8 eV on average (about 80%). These checks, and any counts of repeated searches, are from calculations in our DFT code, another code. The quickest 26 of 28 steps that were searched afresh in both codes had the same sort of outcome, though in one a search found only a part of the path. Their r²SCAN+rVV10 barriers and other energies differed by a mean 0.018 eV (under 2%), and by at most 0.05 eV but for two reaction energies (0.13 and 0.28 eV), whose searches probably found different products. The other 2 weren't compared. RPBE has no dispersion term, so can put a state that dispersion binds, as it does a large adsorbed molecule, far too high. The methods' agreement is therefore also counted without it. A value “on a cluster” is a hybrid's on the slab, corrected to the named method on a cluster that is cut from it, and so isn't independent of that hybrid's."], "members": [{"member": "to *Ge (a back bond)", "note": "Its own record lists a doubt.", "r²SCAN+rVV10": 1.01, "HSE06-D3(BJ)": 1.3, "rev-vdW-DF2": 1.02, "RPBE": 1.98, "ωB97M-V on a cluster": 1.4}, {"member": "to *Si (a back bond)", "note": "Its own record lists a doubt.", "r²SCAN+rVV10": 1.0, "HSE06-D3(BJ)": 1.27, "rev-vdW-DF2": 0.99, "RPBE": 1.95, "ωB97M-V on a cluster": 1.41}, {"member": "to *SiH (a dimer bond)", "note": "Only a part of the step has a saddle."}], "agreement": {"margin": 0.03, "all methods but RPBE and ωB97M-V on a cluster": {"on_each_member's_sign": {"agree": 2, "disagree": 0}, "on_each_pair's_order": {"agree": 0, "disagree": 0, "too_close_to_tell": 1}}, "all methods": {"on_each_member's_sign": {"agree": 2, "disagree": 0}, "on_each_pair's_order": {"agree": 0, "disagree": 0, "too_close_to_tell": 1}}, "HSE06-D3(BJ) against r²SCAN+rVV10": {"on_each_member's_sign": {"agree": 2, "disagree": 0}, "on_each_pair's_order": {"agree": 0, "disagree": 0, "too_close_to_tell": 1}, "mean_difference": 0.28, "mean_absolute_difference_as_percent_of_the_mean_size": 27.9, "mean_absolute_difference_in_changes_between_members_as_percent_of_their_mean_size": null}, "rev-vdW-DF2 against r²SCAN+rVV10": {"on_each_member's_sign": {"agree": 2, "disagree": 0}, "on_each_pair's_order": {"agree": 0, "disagree": 0, "too_close_to_tell": 1}, "mean_difference": 0.0, "mean_absolute_difference_as_percent_of_the_mean_size": 1.0, "mean_absolute_difference_in_changes_between_members_as_percent_of_their_mean_size": null}, "RPBE against r²SCAN+rVV10": {"on_each_member's_sign": {"agree": 2, "disagree": 0}, "on_each_pair's_order": {"agree": 0, "disagree": 0, "too_close_to_tell": 1}, "mean_difference": 0.96, "mean_absolute_difference_as_percent_of_the_mean_size": 95.5, "mean_absolute_difference_in_changes_between_members_as_percent_of_their_mean_size": null}, "ωB97M-V on a cluster against r²SCAN+rVV10": {"on_each_member's_sign": {"agree": 2, "disagree": 0}, "on_each_pair's_order": {"agree": 0, "disagree": 0, "too_close_to_tell": 1}, "mean_difference": 0.4, "mean_absolute_difference_as_percent_of_the_mean_size": 39.8, "mean_absolute_difference_in_changes_between_members_as_percent_of_their_mean_size": null}}}, {"quantity": "the adsorption energy, in eV", "methods_and_checks": ["Plane-wave PAW DFT on slabs in VASP 6.6.1, with no zero-point terms. A learned potential proposed the structures, r²SCAN+rVV10 converged them, and any other method is a single point on those. Where 17 saddles from the same search were set against experiments, mostly for small molecules on silicon and metals, r²SCAN+rVV10's energy from the gas was off by 0.38 eV on average (70% of their mean size), and too low in 16. Against seven measured activation energies of eliminations from silanes, halodisilanes and germanes in the gas, r²SCAN+rVV10 with zero-point terms was off by 0.18 eV on average (8%), and missed our mark on the changes between like reactions (0.28 eV off, or about 100% of their mean size). On those molecules ωB97M-V (7%) and CCSD(T) (5%) met our marks. The highest step of one atom's removal didn't predict the measured activation energies of eight whole etches of Si and SiO₂, and missed our mark. Three of those, all by halogens or their atoms, had a stage for which no path to a stable product was found, and the other five were off by 0.8 eV on average (about 80%). These checks, and any counts of repeated searches, are from calculations in our DFT code, another code. The quickest 26 of 28 steps that were searched afresh in both codes had the same sort of outcome, though in one a search found only a part of the path. Their r²SCAN+rVV10 barriers and other energies differed by a mean 0.018 eV (under 2%), and by at most 0.05 eV but for two reaction energies (0.13 and 0.28 eV), whose searches probably found different products. The other 2 weren't compared. RPBE has no dispersion term, so can put a state that dispersion binds, as it does a large adsorbed molecule, far too high. The methods' agreement is therefore also counted without it. A value “on a cluster” is a hybrid's on the slab, corrected to the named method on a cluster that is cut from it, and so isn't independent of that hybrid's."], "members": [{"member": "to *Ge (a back bond)", "note": "Its own record lists a doubt.", "r²SCAN+rVV10": -1.03, "HSE06-D3(BJ)": -0.91, "rev-vdW-DF2": -0.91, "RPBE": -0.11, "ωB97M-V on a cluster": -0.92}, {"member": "to *Si (a back bond)", "note": "Its own record lists a doubt.", "r²SCAN+rVV10": -1.03, "HSE06-D3(BJ)": -0.91, "rev-vdW-DF2": -0.91, "RPBE": -0.1, "ωB97M-V on a cluster": -0.92}, {"member": "to *SiH (a dimer bond)", "note": "Its own record lists a doubt.", "r²SCAN+rVV10": -1.03, "HSE06-D3(BJ)": -0.91, "rev-vdW-DF2": -0.91, "RPBE": -0.1, "ωB97M-V on a cluster": -0.92}], "agreement": {"margin": 0.03, "all methods but RPBE and ωB97M-V on a cluster": {"on_each_member's_sign": {"agree": 3, "disagree": 0}, "on_each_pair's_order": {"agree": 0, "disagree": 0, "too_close_to_tell": 3}}, "all methods": {"on_each_member's_sign": {"agree": 3, "disagree": 0}, "on_each_pair's_order": {"agree": 0, "disagree": 0, "too_close_to_tell": 3}}, "HSE06-D3(BJ) against r²SCAN+rVV10": {"on_each_member's_sign": {"agree": 3, "disagree": 0}, "on_each_pair's_order": {"agree": 0, "disagree": 0, "too_close_to_tell": 3}, "mean_difference": 0.12, "mean_absolute_difference_as_percent_of_the_mean_size": 11.7, "mean_absolute_difference_in_changes_between_members_as_percent_of_their_mean_size": null}, "rev-vdW-DF2 against r²SCAN+rVV10": {"on_each_member's_sign": {"agree": 3, "disagree": 0}, "on_each_pair's_order": {"agree": 0, "disagree": 0, "too_close_to_tell": 3}, "mean_difference": 0.12, "mean_absolute_difference_as_percent_of_the_mean_size": 11.7, "mean_absolute_difference_in_changes_between_members_as_percent_of_their_mean_size": null}, "RPBE against r²SCAN+rVV10": {"on_each_member's_sign": {"agree": 3, "disagree": 0}, "on_each_pair's_order": {"agree": 0, "disagree": 0, "too_close_to_tell": 3}, "mean_difference": 0.927, "mean_absolute_difference_as_percent_of_the_mean_size": 90.0, "mean_absolute_difference_in_changes_between_members_as_percent_of_their_mean_size": null}, "ωB97M-V on a cluster against r²SCAN+rVV10": {"on_each_member's_sign": {"agree": 3, "disagree": 0}, "on_each_pair's_order": {"agree": 0, "disagree": 0, "too_close_to_tell": 3}, "mean_difference": 0.11, "mean_absolute_difference_as_percent_of_the_mean_size": 10.7, "mean_absolute_difference_in_changes_between_members_as_percent_of_their_mean_size": null}}}, {"quantity": "the reaction energy, in eV", "methods_and_checks": ["Plane-wave PAW DFT on slabs in VASP 6.6.1, with no zero-point terms. A learned potential proposed the structures, r²SCAN+rVV10 converged them, and any other method is a single point on those. Where 17 saddles from the same search were set against experiments, mostly for small molecules on silicon and metals, r²SCAN+rVV10's energy from the gas was off by 0.38 eV on average (70% of their mean size), and too low in 16. Against seven measured activation energies of eliminations from silanes, halodisilanes and germanes in the gas, r²SCAN+rVV10 with zero-point terms was off by 0.18 eV on average (8%), and missed our mark on the changes between like reactions (0.28 eV off, or about 100% of their mean size). On those molecules ωB97M-V (7%) and CCSD(T) (5%) met our marks. The highest step of one atom's removal didn't predict the measured activation energies of eight whole etches of Si and SiO₂, and missed our mark. Three of those, all by halogens or their atoms, had a stage for which no path to a stable product was found, and the other five were off by 0.8 eV on average (about 80%). These checks, and any counts of repeated searches, are from calculations in our DFT code, another code. The quickest 26 of 28 steps that were searched afresh in both codes had the same sort of outcome, though in one a search found only a part of the path. Their r²SCAN+rVV10 barriers and other energies differed by a mean 0.018 eV (under 2%), and by at most 0.05 eV but for two reaction energies (0.13 and 0.28 eV), whose searches probably found different products. The other 2 weren't compared. RPBE has no dispersion term, so can put a state that dispersion binds, as it does a large adsorbed molecule, far too high. The methods' agreement is therefore also counted without it. A value “on a cluster” is a hybrid's on the slab, corrected to the named method on a cluster that is cut from it, and so isn't independent of that hybrid's."], "members": [{"member": "to *Ge (a back bond)", "note": "Its own record lists a doubt.", "r²SCAN+rVV10": 0.51, "HSE06-D3(BJ)": 0.68, "rev-vdW-DF2": 0.58, "RPBE": 1.01, "ωB97M-V on a cluster": 0.57}, {"member": "to *Si (a back bond)", "note": "Its own record lists a doubt.", "r²SCAN+rVV10": 0.25, "HSE06-D3(BJ)": 0.43, "rev-vdW-DF2": 0.29, "RPBE": 0.71, "ωB97M-V on a cluster": 0.3}, {"member": "to *SiH (a dimer bond)", "note": "Its own record lists a doubt.", "r²SCAN+rVV10": -0.4, "HSE06-D3(BJ)": -0.26, "rev-vdW-DF2": -0.31, "RPBE": 0.23, "ωB97M-V on a cluster": -0.42}], "agreement": {"margin": 0.03, "all methods but RPBE and ωB97M-V on a cluster": {"on_each_member's_sign": {"agree": 3, "disagree": 0}, "on_each_pair's_order": {"agree": 3, "disagree": 0}}, "all methods": {"on_each_member's_sign": {"agree": 2, "disagree": 1}, "on_each_pair's_order": {"agree": 3, "disagree": 0}}, "HSE06-D3(BJ) against r²SCAN+rVV10": {"on_each_member's_sign": {"agree": 3, "disagree": 0}, "on_each_pair's_order": {"agree": 3, "disagree": 0}, "mean_difference": 0.163, "mean_absolute_difference_as_percent_of_the_mean_size": 42.2, "mean_absolute_difference_in_changes_between_members_as_percent_of_their_mean_size": 4.4}, "rev-vdW-DF2 against r²SCAN+rVV10": {"on_each_member's_sign": {"agree": 3, "disagree": 0}, "on_each_pair's_order": {"agree": 3, "disagree": 0}, "mean_difference": 0.0667, "mean_absolute_difference_as_percent_of_the_mean_size": 17.2, "mean_absolute_difference_in_changes_between_members_as_percent_of_their_mean_size": 5.5}, "RPBE against r²SCAN+rVV10": {"on_each_member's_sign": {"agree": 2, "disagree": 1}, "on_each_pair's_order": {"agree": 3, "disagree": 0}, "mean_difference": 0.53, "mean_absolute_difference_as_percent_of_the_mean_size": 137.1, "mean_absolute_difference_in_changes_between_members_as_percent_of_their_mean_size": 18.7}, "ωB97M-V on a cluster against r²SCAN+rVV10": {"on_each_member's_sign": {"agree": 3, "disagree": 0}, "on_each_pair's_order": {"agree": 3, "disagree": 0}, "mean_difference": 0.03, "mean_absolute_difference_as_percent_of_the_mean_size": 11.2, "mean_absolute_difference_in_changes_between_members_as_percent_of_their_mean_size": 8.8}}}]}